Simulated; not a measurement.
{"formula": "Yb", "space_group": "P6_3/mmc", "property": "orbital make-up of the electronic states", "method": {"name": "r²SCAN, with Löwdin's projections of the states", "program": "our DFT code", "known_error": "In our tests on 61 crystals, our DFT code and VASP agreed within 0.05 eV on a centre and 1 point on a share nine times in ten, but another choice of orbitals often changes a share by 10 to 60% of itself, and typically moves a centre by 0.1 eV, or by 0.3 for an early metal's d and 0.7 for a metal's p."}, "notes": ["Our DFT code projects the states on free atoms' orbitals, made orthogonal by Löwdin's method, and our own script averages over energy, so counts and shares are approximate.", "A shell's centre is the mean energy of the middle 80% of its filled states, over all its element's atoms, and its marks are the means around their 10% and 90% points. Its count includes its share of the bonds, so a formally empty shell has one too.", "Energies are from the Fermi level, and states are counted down to −12 eV, or −17 for Yb 5d. A shell may have gaps between its marks, so its centre is a mean and needn't be a level. Weight in a distant band can pull a mark far out, and the centre too.", "Densities of states are of both spins, and are converged to about 5%, except beside narrow peaks and in dips. Those at the Fermi level are averaged over about 0.1 eV, so beside a steep edge they take in its tail.", "The rest of the states lies in shells that aren't named, such as most elements' outer s, or in no orbital, as between the atoms. Most metals' empty p shells aren't projected on, so their neighbours' counts and shares take in part of that weight.", "The d shell of Yb is wide enough to take in part of the neighbours' states, so its weight in the filled states and at the Fermi level can be too high.", "These states are calculated without spin–orbit coupling, which would split Yb 4f.", "The remaining notes are on the crystal's structure and ground state.", "A real form can lie above another if it is made at high pressure or temperature. DFT can also misrank two forms, as r²SCAN puts rutile above anatase, and hcp Co above bcc.", "r²SCAN binds trivalent Yb too weakly, by about 0.6 eV for each Yb atom beyond its usual error, and divalent YbCl₂ by 0.4, in our tests against measurement. It also puts Yb's filled 4f levels too high, which narrows the gap of a compound of divalent Yb or closes it."], "caution": "The crystal's structure or ground state is in some doubt; see the notes after the results.", "values": {"filled_shells": {"Yb 5d": {"electrons_per_atom": 1.5, "centre_eV": -1.19, "lower_mark_eV": -2.8, "upper_mark_eV": -0.2}, "Yb 4f": {"electrons_per_atom": 13.8, "centre_eV": -0.37, "lower_mark_eV": -0.4, "upper_mark_eV": -0.3}}, "states_at_the_fermi_level_per_eV_per_atom": 1.11, "mean_states_per_eV_per_atom_in_ranges_from_the_fermi_level": {"−1.5 to 0 eV": 9.93, "−0.3 to 0 eV": 6.29, "0 to 0.3 eV": 1.41, "0 to 1.5 eV": 1.28}, "shares_at_the_fermi_level_percent": {"Yb 5d": 66, "Yb 4f": 30, "the rest": 4}, "states_at_the_fermi_level_per_eV_per_atom_of_its_element": {"Yb 5d": 0.73, "Yb 4f": 0.34}}, "structure": {"cell": {"a": 3.657, "c": 6.03}, "sites": [["Yb", "2c", "1/3", "2/3", 0.25]], "relaxed_in": "r²SCAN", "starting_structure": "a measured one from the Crystallography Open Database"}, "ground_state": {"method": "r²SCAN", "program": "our DFT code", "energy_above_hull_meV_per_atom": 28, "magnetic_order": "none"}, "notes_on_the_results": {"notes": ["Within 1.5 eV of the Fermi level the density of states, per eV and atom and averaged over about 0.1 eV, is highest (58.25) at −0.35 eV. It stays above half of that from −0.47 to −0.28 eV. Within 1.5 eV of the Fermi level it is lowest (0.68) at −1.40 eV.", "The remaining notes are on the crystal's structure and ground state.", "Its volume ends 16% smaller than in the measured structure from which it began, which is beyond the usual error.", "The crystal lies 28 meV per atom above another structure of this formula, one from the Materials Project in space group Im-3m."]}, "run_times": {"this_property": ["Our DFT code, r²SCAN single point with density of states (2 atoms, 726 k-points, 4,851-point k-mesh for the density of states): 15 s on 4 vCPUs (AMD EPYC)."]}}